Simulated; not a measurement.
{"formula": "BaSi4O9", "space_group": "P-6c2", "property": "surface energy and band edges", "of": {"face": "(1 0 -1 0)", "terminations": ["SiO2, with O at 0.40 Å beneath it as cut", "2 O, with Ba at 0.62 Å beneath it as cut"]}, "method": {"name": "r²SCAN on a slab", "program": "dft"}, "notes": ["The cut breaks 13.1 Ba–O (2.77 to 3.28 Å) and 6.6 Si–O (1.78 Å) bonds per nm², for the two new faces together.", "The slab's two sides differ, so its energy and stress are their means, and any pair of numbers is in the order of the terminations.", "The slab is bare and stoichiometric. A learned potential (PET-OMat) chose its cut.", "The remaining notes are on the crystal's structure and ground state.", "The gap in r²SCAN is typically 20 to 30% too narrow, by our tests."], "caution": "Some of these results are doubtful; see the notes after them.", "structure": {"cell": {"a": 6.511, "c": 9.376}, "sites": [["Ba", "2a", 0, 0, 0], ["Si", "2c", "1/3", "2/3", 0], ["Si", "6k", 0.4544, 0.0328, 0.25], ["O", "6k", 0.4024, 0.2567, 0.25], ["O", "12l", 0.1103, 0.4395, 0.107]], "relaxed_in": "r²SCAN", "starting_structure": "a calculated one from the Materials Project", "slab": {"atoms": 84, "thickness_A": 16.9, "surface_cell": {"a": 6.51, "b": 9.38, "gamma": 90.0}}}, "values": {"mean_surface_energy_J_per_m2": null, "ionisation_energy_eV": null, "electron_affinity_eV": null}, "ground_state": {"method": "r²SCAN", "program": "dft", "energy_above_hull_meV_per_atom": 9, "magnetic_order": "none"}, "notes_on_the_results": {"notes": ["As cut, the slab has an electric field inside, from a polar cut or from charge that passes between its sides, and it wasn't relaxed. Another termination of this face needn't have one. Such a field tilts a slab's levels, and makes its energy depend on its thickness. So its figures are unreliable, and none is given as a value."], "on_the_method": {"known_error": "None applies, since it gives no value."}}, "run_times": {"this_property": ["The learned potential PET-OMat, first guess at the structure, which DFT may not use (28 atoms): 9 s on 4 vCPUs (Intel Xeon).", "The learned potential PET-OMat, screening and relaxations of candidate slabs, 6 runs: from 2.4 min (at most 128 atoms, 1 face) to 15 min (at most 128 atoms, 9 faces) on 16 vCPUs, summing to 36 min.", "r²SCAN relaxation in a fixed cell, 2 runs (4 k-points, cell with vacuum): 13 min (112 atoms, 7 steps) and 83 min (168 atoms, 13 steps) on 16 vCPUs.", "r²SCAN single point, 14 runs: from 14 s (56 atoms, 24 k-points) to 16 min (140 atoms, 36 k-points, cell with vacuum) on 16 vCPUs, summing to 51 min.", "r²SCAN single point, 4 runs (28 atoms): from 18 s (36 k-points) to 41 s (56 k-points) on 4 vCPUs, summing to 2.0 min.", "r²SCAN single point, 4 runs (cell with vacuum): from 5.7 min (140 atoms, 8 k-points) to 16 min (168 atoms, 45 k-points) on 32 vCPUs, summing to 49 min.", "r²SCAN single point with band energies (168 atoms, 4 k-points, bands at 12 k-points, cell with vacuum): 20 min on 16 vCPUs (AMD EPYC).", "r²SCAN single point with band energies, 2 runs (28 atoms, bands at 1 k-point): 15 s (18 k-points) and 20 s (48 k-points) on 4 vCPUs (Intel Xeon).", "HSE06 single point with band energies (28 atoms, 18 k-points, bands at 1 k-point): 50 s on 16 vCPUs (AMD EPYC).", "HSE06 single point (112 atoms, 4 k-points, cell with vacuum): 44 min on 32 vCPUs (AMD EPYC).", "Together these used 104 vCPU-hours.", "These runs were for 6 cuts of its faces together."]}}